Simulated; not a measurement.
{"formula": "CaWO4", "space_group": "I4_1/a", "property": "Seebeck coefficient against doping and temperature", "of": {"carriers": "holes"}, "method": {"name": "Boltzmann equation at a constant relaxation time, on HSE06's bands with spin–orbit coupling, as our own script fitted them to its levels and r²SCAN's", "program": "The DFT code and BoltzTraP2 26.3.1", "known_error": "In our only tests with gaps over 1 eV in r²SCAN, on three oxides and TiCoSb, whose gaps reach 2.2 eV, it fell short of all 14 measured coefficients, typically by a third."}, "notes": ["BoltzTraP2 interpolated the bands from 63 k-points that symmetry leaves distinct, and misses further points near the edges by about 1 meV.", "Each mass is that of one parabolic band with as many holes and the same conductivity or Seebeck coefficient.", "The values without an axis are for grains of all orientations side by side.", "While one sign of carrier conducts, the coefficient depends on how the relaxation time changes with energy, and not on its length. The second set of values has scattering in proportion to the density of states, which in doped crystals missed measurements by more, nearly always falling short, and sometimes had the wrong sign.", "Doping only moves the Fermi level in the static crystal's bands, which is crude at 10²¹ per cm³. Phonon drag and polarons are left out, and whether the crystal can be so doped or so heated isn't calculated.", "The remaining notes are on the crystal's structure and ground state.", "In a wide-gap oxide of Ti, V, Nb, Ta, Mo or W, the gap in r²SCAN is typically 0 to 15% below the measured edge of absorption, by our tests."], "caution": "Some of these results are doubtful; see the notes after them.", "structure": {"origin_choice": 2, "cell": {"a": 5.243, "c": 11.341}, "sites": [["Ca", "4a", 0, 0.25, 0.125], ["W", "4b", 0, 0.25, 0.625], ["O", "16f", 0.1535, 0.0087, 0.711]], "relaxed_in": "r²SCAN", "starting_structure": "a calculated one from the Materials Project"}, "values": {"net_doping_per_cm3": [1e+18, 1e+19, 1e+20, 1e+21], "seebeck_coefficient_microvolt_per_K": {"300 K": [696, 499, 310, 159], "600 K": [808, 610, 412, 222], "900 K": [849, 650, 452, 256]}, "seebeck_coefficient_with_scattering_by_density_of_states_microvolt_per_K": {"300 K": [575, 378, 190, 73], "600 K": [716, 518, 322, 151], "900 K": [784, 586, 388, 200]}, "seebeck_coefficient_by_axis_microvolt_per_K": {"a": {"300 K": [699, 502, 313, 159], "600 K": [808, 609, 412, 220], "900 K": [846, 647, 449, 252]}, "c": {"300 K": [662, 465, 278, 150], "600 K": [813, 615, 419, 238], "900 K": [892, 694, 496, 306]}}, "conductivity_over_relaxation_time_1e18_per_ohm_m_s": {"300 K": [0.0086, 0.085, 0.83, 7.2], "600 K": [0.0065, 0.065, 0.65, 6.1], "900 K": [0.0052, 0.052, 0.52, 5.0]}, "conductivity_over_relaxation_time_by_axis_1e18_per_ohm_m_s": {"a": {"300 K": [0.012, 0.12, 1.2, 10], "600 K": [0.0092, 0.092, 0.91, 8.6], "900 K": [0.0073, 0.073, 0.73, 7.0]}, "c": {"300 K": [0.0019, 0.019, 0.17, 1.3], "600 K": [0.0012, 0.012, 0.12, 1.1], "900 K": [0.0011, 0.011, 0.11, 1.1]}}, "fermi_level_below_the_valence_band_top_eV": {"300 K": [-0.13, -0.07, -0.01, 0.07], "600 K": [-0.35, -0.23, -0.11, 0.02], "900 K": [-0.59, -0.41, -0.23, -0.04]}, "conductivity_mass_in_electron_masses": {"300 K": [3.3, 3.3, 3.4, 3.9], "600 K": [4.3, 4.3, 4.3, 4.6], "900 K": [5.4, 5.4, 5.4, 5.6]}, "seebeck_mass_in_electron_masses": {"300 K": [4.8, 4.8, 5.1, 6.6], "600 K": [5.7, 5.7, 5.7, 5.8], "900 K": [5.2, 5.2, 5.2, 5.1]}, "highest_power_factor_over_relaxation_time_1e10_W_per_m_K2_s": {"300 K": 18, "600 K": 30, "900 K": 33}, "doping_at_that_power_factor_per_cm3": {"300 K": 1e+21, "600 K": 1e+21, "900 K": 1e+21}, "seebeck_coefficient_at_that_power_factor_microvolt_per_K": {"300 K": 159, "600 K": 222, "900 K": 256}, "gap_of_these_bands_eV": 5.67}, "ground_state": {"method": "r²SCAN", "program": "dft", "energy_above_hull_meV_per_atom": 0, "magnetic_order": "none"}, "notes_on_the_results": {"notes": ["The bands are r²SCAN's, corrected by a fit to HSE06's own levels at 40 k-points. Near the edges the fit misses a point that is left out of it by about 1 meV, on average.", "The bands have a gap of 5.67 eV, against a gap of 4.56 eV in r²SCAN with spin–orbit coupling.", "Within 0.3 eV of their top, the valence bands have maxima at Γ (one valley), at Γ (one valley, 0.06 eV lower) and at a point near k = (0, 0, 0.45) (2 valleys, 0.25 eV lower). Here k is in the reciprocal axes of the conventional cell. Valleys with a barrier of under 15 meV between them count as one.", "The highest power factor is sought among the dopings of 10¹⁷ to 10²¹ per cm³ that give the coefficient the carriers' own sign, and leave the Fermi level within 0.5 eV of the gap. At 300, 600 and 900 K it is still rising at one of those limits.", "The remaining notes are on the crystal's structure and ground state.", "The crystal's relaxation began in space group C2/c with 12 atoms in the primitive cell, and ended within 0.03 Å of the higher symmetry of space group I4_1/a.", "An estimate puts this formula's other structure higher. It rests on a stored DFT result in the DFT code's r²SCAN+rVV10, shifted by a fit to the scale of the DFT code's r²SCAN. Only the shift depends on a structure that a learned potential relaxed."]}, "run_times": {"this_property": ["r²SCAN+SOC single point with band energies, 3 runs (12 atoms, 75 k-points): from 15 s (bands at 39 k-points) to 19 s (bands at 52 k-points) on 16 vCPUs (AMD EPYC), summing to 52 s.", "Gaussian-process model of a hybrid's correction to the bands, 3 runs: 1 to 2 s each on 4 vCPUs (AMD EPYC), summing to 4 s.", "HSE06+SOC single point with band energies, 2 runs (12 atoms, 32 k-points, light settings): 5.0 min (bands at 14 k-points) and 7.1 min (bands at 18 k-points) on 16 vCPUs.", "BoltzTraP2, band interpolation and Boltzmann transport (12 atoms, 11 bands, 63 irreducible k-points): 5 s on 4 vCPUs (AMD EPYC).", "BoltzTraP2, band interpolation and search for valleys (12 atoms, 11 bands, 63 irreducible k-points): 2 s on 4 vCPUs (AMD EPYC).", "Together these used 3.5 vCPU-hours."]}}